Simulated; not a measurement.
{"material": "amorphous W₇₀Si₁₆P₁₄", "family": "amorphous metals", "design": {"base": "W", "second": "Si", "second_percent": 16, "third": "P", "third_percent": 14, "fourth": null, "fourth_percent": 0}, "nominal_atomic_percent": {"P": 14.0, "Si": 16.0, "W": 70.0}, "method": "One cell of this glass, which learned potentials quenched from the melt and DFT then relaxed. One cell's values scatter about the glass's. So fast a quench leaves more disorder than a real glass has, and the composition may really crystallise or unmix. VASP then calculated the cells in r²SCAN at one k-point, without spin. A cell counts as relaxed if no force is over 0.15 eV/Å. For the moduli, our DFT code relaxed the atoms of this cell further, to a tolerance of 0.01 eV/Å, in r²SCAN at one k-point, at VASP's volume and with spin treated as in VASP. No atom moved by more than 0.02 Å. Our DFT code then relaxed the atoms again under each of six strains, at ±1%. A cell gives no moduli if an atom then moves by over 0.15 Å. One k-point is coarse for a metal, so a finer mesh could move the moduli either way. The moduli are Voigt's averages, an upper bound. Neighbours are counted within the mean of their solid-angle shells (but within 0.4 Å of the sum of their covalent radii for a pair of B or P with B, Si, P or Ge), and their means are over the atoms. The mean bond length averages each kind of bond's median. The formation energy is from the elements' crystals and molecules, whose runs had their own cutoff and k-meshes, with no correction.", "check_against_measurements": {"summary": "Against measurements on amorphous metals, this method's mean error, and its root-mean-square error in a change, were: density 3% high and 9% (31 cases); Young's modulus 9% low and 17% (58 cases, and 2 with no value). Over amorphous materials of all sorts, they were 1% high and 2% for 50 bond lengths, and 1% high and 13% for 53 coordination numbers. No formation energy or thermal conductivity was compared. Magnetisations were compared almost only for alloys rich in Fe, Co and Ni. The spins start parallel, so a dilute alloy can keep a moment here and really be no ferromagnet, as Co₄₅Y₅₅ did, with 0.12 T. Moduli for which DFT relaxed the atoms under strain, as here, weren't compared with measurements. In those that were, a learned potential proposed how the atoms shift, which relaxes them less fully, and so gives stiffer values. So this record's method is probably further below measured moduli, on average, than that comparison shows.", "properties": {"density": {"bar": "missed, with an error in a change of 9%, against a bar of 5.5% and 80% for predicting no change", "least_change_taken_as_resolved": "10%"}, "Young's modulus": {"bar": "unchecked", "least_change_taken_as_resolved": "22%"}}}, "atoms_in_the_cell": {"P": 14, "Si": 16, "W": 70}, "density_g_per_cm3": 15.106, "youngs_modulus_gpa": 196.509, "mean_coordination": 11.82, "mean_bond_length_angstrom": 2.784, "formation_energy_ev_per_atom": 0.098, "bulk_modulus_gpa": 255.237, "shear_modulus_gpa": 71.631, "failures": [], "structure_from_the_learned_potential": {"cubic_cell_side_angstrom": 11.491, "positions_angstrom": {"P": [[6.358, 3.562, 1.086], [7.917, 2.177, 10.251], [2.023, 8.016, 0.556], [10.673, 6.382, 1.346], [6.791, 8.221, 8.134], [9.615, 9.12, 6.2], [5.69, 10.888, 0.445], [5.163, 4.817, 7.627], [10.62, 7.648, 9.594], [8.724, 9.194, 0.965], [3.682, 5.195, 3.009], [5.862, 8.163, 0.018], [8.561, 5.57, 10.588], [9.89, 1.078, 11.288]], "Si": [[6.802, 5.377, 3.0], [4.879, 2.221, 8.431], [0.874, 5.087, 10.413], [11.284, 2.182, 6.874], [2.573, 8.679, 2.984], [3.306, 5.473, 10.852], [3.478, 2.218, 4.93], [9.095, 6.873, 3.658], [5.386, 11.116, 4.425], [1.638, 10.108, 9.985], [3.015, 1.988, 2.481], [7.079, 1.576, 3.915], [7.464, 6.844, 5.812], [0.155, 10.685, 3.629], [9.723, 3.969, 8.232], [10.418, 3.104, 1.952]], "W": [[5.934, 9.842, 9.654], [1.333, 9.508, 5.518], [0.041, 8.177, 2.95], [3.696, 0.145, 9.169], [8.501, 3.678, 3.748], [5.308, 3.45, 3.64], [9.715, 1.286, 8.747], [3.2, 9.266, 8.052], [3.912, 8.985, 5.135], [3.006, 2.758, 10.083], [0.966, 4.439, 6.08], [9.279, 5.118, 6.006], [0.682, 1.27, 2.269], [4.928, 9.488, 2.384], [1.201, 3.163, 0.551], [10.046, 3.461, 10.808], [3.77, 9.355, 11.108], [5.636, 1.643, 6.125], [5.022, 7.102, 6.79], [1.258, 1.072, 5.06], [2.946, 11.142, 3.379], [10.292, 10.876, 1.391], [1.765, 3.83, 3.44], [7.18, 5.859, 8.61], [8.556, 10.033, 8.185], [6.652, 8.877, 4.599], [8.623, 2.117, 6.122], [10.494, 10.377, 9.923], [8.104, 1.93, 1.272], [8.717, 5.033, 1.488], [8.208, 8.079, 10.401], [5.648, 1.655, 10.889], [11.054, 5.333, 3.518], [0.677, 0.903, 10.729], [7.103, 7.752, 2.12], [1.46, 10.243, 1.245], [6.349, 5.839, 0.119], [2.853, 4.968, 8.358], [9.187, 7.339, 7.721], [5.126, 6.752, 4.081], [1.793, 7.396, 9.692], [2.218, 7.113, 6.825], [3.692, 4.687, 5.691], [11.108, 8.417, 0.256], [7.968, 11.134, 10.89], [5.312, 4.218, 9.924], [1.109, 0.129, 7.909], [6.9, 0.621, 8.351], [0.16, 8.997, 7.835], [4.648, 7.121, 9.491], [5.656, 10.158, 6.964], [2.076, 6.619, 4.26], [7.775, 11.151, 5.542], [9.524, 0.864, 3.556], [5.276, 1.101, 2.141], [6.602, 4.49, 5.699], [9.376, 9.437, 3.883], [3.18, 0.642, 0.373], [7.412, 10.835, 2.444], [2.629, 2.347, 7.284], [3.974, 3.786, 1.048], [1.539, 5.739, 1.358], [0.588, 3.098, 8.968], [10.878, 2.828, 4.555], [11.124, 7.161, 5.557], [10.495, 11.361, 6.169], [4.097, 6.988, 1.434], [3.394, 11.401, 6.2], [7.24, 3.254, 8.115], [0.037, 5.86, 8.095]]}}, "structure_relaxed_by_dft": {"cubic_cell_side_angstrom": 11.477, "positions_angstrom": {"P": [[6.33, 3.54, 0.946], [7.911, 2.094, 10.251], [2.033, 8.002, 0.549], [10.673, 6.333, 1.313], [6.729, 8.299, 8.178], [9.538, 9.075, 6.139], [5.678, 10.95, 0.529], [5.109, 4.823, 7.661], [10.634, 7.54, 9.623], [8.774, 9.136, 1.039], [3.767, 5.1, 3.082], [5.852, 8.189, 0.053], [8.533, 5.522, 10.436], [9.887, 1.059, 11.281]], "Si": [[6.807, 5.441, 2.741], [4.904, 2.17, 8.363], [0.902, 5.048, 10.369], [11.326, 2.116, 6.854], [2.569, 8.655, 2.974], [3.312, 5.48, 10.858], [3.474, 2.241, 4.774], [8.974, 6.772, 3.716], [5.386, 11.116, 4.443], [1.594, 10.086, 9.992], [2.935, 2.009, 2.442], [7.171, 1.535, 3.879], [7.433, 6.852, 5.903], [0.104, 10.644, 3.657], [9.856, 3.796, 8.088], [10.466, 3.125, 1.937]], "W": [[5.88, 9.941, 9.686], [1.341, 9.49, 5.512], [0.04, 8.096, 2.995], [3.614, 0.129, 9.138], [8.472, 3.716, 3.715], [5.619, 3.453, 3.602], [9.727, 1.231, 8.722], [3.099, 9.231, 8.04], [3.906, 9.014, 5.115], [3.018, 2.75, 10.04], [0.95, 4.438, 6.063], [9.24, 5.143, 6.024], [0.665, 1.227, 2.279], [4.921, 9.468, 2.418], [1.254, 3.113, 0.52], [9.954, 3.4, 10.736], [3.753, 9.388, 11.16], [5.622, 1.777, 5.985], [4.932, 7.115, 6.829], [1.268, 1.068, 5.043], [2.934, 11.135, 3.379], [10.298, 10.839, 1.386], [1.708, 3.851, 3.389], [7.087, 5.947, 8.579], [8.553, 10.067, 8.132], [6.665, 8.875, 4.633], [8.638, 2.113, 6.19], [10.482, 10.304, 9.928], [8.095, 1.971, 1.305], [8.754, 4.97, 1.317], [8.145, 8.131, 10.412], [5.652, 1.656, 10.866], [10.997, 5.313, 3.496], [0.66, 0.872, 10.738], [7.096, 7.808, 2.105], [1.455, 10.207, 1.298], [6.393, 5.849, 0.103], [2.837, 5.052, 8.363], [9.15, 7.423, 7.799], [5.217, 6.726, 4.155], [1.776, 7.402, 9.69], [2.173, 7.071, 6.767], [3.732, 4.617, 5.638], [11.132, 8.354, 0.256], [7.965, 11.113, 10.941], [5.293, 4.213, 9.909], [1.09, 0.093, 7.891], [6.939, 0.659, 8.302], [0.167, 8.97, 7.851], [4.649, 7.188, 9.583], [5.628, 10.174, 6.981], [2.078, 6.594, 4.188], [7.743, 11.195, 5.555], [9.558, 0.895, 3.539], [5.195, 1.138, 2.259], [6.592, 4.525, 5.839], [9.304, 9.389, 3.83], [3.166, 0.567, 0.41], [7.377, 10.823, 2.427], [2.683, 2.396, 7.195], [3.944, 3.794, 1.105], [1.547, 5.756, 1.324], [0.668, 3.056, 8.933], [10.823, 2.856, 4.594], [11.106, 7.162, 5.578], [10.422, 11.313, 6.138], [4.086, 6.984, 1.497], [3.402, 11.438, 6.203], [7.305, 3.313, 8.211], [11.454, 5.812, 8.067]]}}, "run_times": ["tight r²SCAN relaxation in our DFT code, 6 runs (100 atoms): 23 to 52 s each on 16 vCPUs (AMD EPYC, Intel Xeon).", "r²SCAN relaxations in our DFT code at a strain of each sign, 27 runs (100 atoms): 42 to 117 s each on 16 vCPUs (AMD EPYC, Intel Xeon)."]}